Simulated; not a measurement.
{"formula": "PtAg6Au", "space_group": "P4/mmm", "property": "relaxed structure and formation energy", "method": {"name": "r²SCAN", "program": "dft", "known_error": "On alloys and other crystals with few anions or none in our tests, it missed measured formation enthalpies by 0.05 eV per atom and volumes by 1.5% on average. Its competing phases and elements may have used any of our builds. Put on one zero, their energies agreed within 0.13 meV per atom in nine of ten, but about one magnetic run in fifty ended in another state."}, "notes": ["A learned potential took the relaxation's first steps, and DFT finished it. No distortion of lower symmetry was looked for, except any that an order of spins or orbitals brings, so the crystal may be unstable against one.", "The values with spin–orbit coupling rest on a further run, with no atom moved. All the others leave it out.", "The hull is built from a list of measured and predicted phases of these elements, in the same method. Most of those were relaxed by a learned potential and then loosely by DFT, which in a few left the potential's cell as it was.", "In our tests the cohesive energies of 22 transition metals missed by 0.4 eV per atom on average, and a compound carries its elements' errors in proportion.", "The states at the Fermi level are averaged over about 0.1 eV.", "A label such as Ag1 counts that element's sites, in the structure's order.", "The formation energy is relative to fcc Pt, fcc Ag and fcc Au.", "Our list of phases has no other structure of this formula, so none was compared."], "structure": {"cell": {"a": 4.077, "c": 8.155}, "sites": [["Pt", "1a", 0, 0, 0], ["Ag", "1c", 0.5, 0.5, 0], ["Ag", "1d", 0.5, 0.5, 0.5], ["Ag", "4i", 0, 0.5, 0.2461], ["Au", "1b", 0, 0, 0.5]], "relaxed_in": "r²SCAN", "before_relaxation": {"source": "a calculated one from the Alexandria database", "space_group": "P4/mmm", "cell": {"a": 4.118, "c": 8.246}, "sites": [["Pt", "1a", 0, 0, 0], ["Ag", "1c", 0.5, 0.5, 0], ["Ag", "1d", 0.5, 0.5, 0.5], ["Ag", "4i", 0, 0.5, 0.2456], ["Au", "1b", 0, 0, 0.5]]}}, "values": {"formation_energy_eV_per_atom": -0.046, "energy_above_hull_meV_per_atom": 7, "cohesive_energy_eV_per_atom": 3.34, "band_gap_eV": 0.0, "states_at_fermi_level_per_eV_per_atom": 0.22, "unenhanced_sommerfeld_coefficient_mJ_per_K2_per_mol_of_atoms": 0.51, "density_g_per_cm3": 12.73, "volume_Å3_per_atom": 16.94, "magnetic_order": "none", "formation_energy_with_spin_orbit_eV_per_atom": -0.036, "band_gap_with_spin_orbit_eV": 0.0, "states_at_fermi_level_with_spin_orbit_per_eV_per_atom": 0.22, "dimensions_of_bonding": 3, "is_polar": false, "nearest_neighbours_Å": {"Ag–Ag": 2.86, "Pt–Ag": 2.86, "Ag–Au": 2.88}, "neighbours": {"Pt": "12 Ag (8 at 2.86 and 4 at 2.88 Å) [cuboctahedron]", "Ag1": "8 Ag at 2.86 Å and 4 Pt at 2.88 Å [cuboctahedron]", "Ag2": "4 Au at 2.88 Å and 8 Ag at 2.91 Å [cuboctahedron]", "Ag3": "2 Pt at 2.86 Å, 8 Ag (2 at 2.86, 4 at 2.88 and 2 at 2.91 Å) and 2 Au at 2.91 Å [cuboctahedron]", "Au": "12 Ag (4 at 2.88 and 8 at 2.91 Å) [cuboctahedron]"}, "lowest_mixture_of_other_formulas": [{"formula": "Ag3Au", "space_group": "Pm-3m", "share_of_atoms": 0.5, "formation_energy_eV_per_atom": -0.059, "structure_is_from": "the Materials Project"}, {"formula": "PtAg2", "space_group": "P-3m1", "share_of_atoms": 0.3, "formation_energy_eV_per_atom": -0.057, "structure_is_from": "Alexandria"}, {"formula": "PtAg7", "space_group": "Fm-3m", "share_of_atoms": 0.2, "formation_energy_eV_per_atom": -0.026, "structure_is_from": "Alexandria"}], "energy_above_that_mixture_meV_per_atom": 7}, "notes_on_the_results": {"notes": ["No lower state came from starting with parallel spins."]}, "run_times": {"relaxation_and_ground_state": ["The learned potential PET-MAD, first guess at the structure, which DFT may not use (8 atoms): 11 s on 4 vCPUs (AMD EPYC).", "r²SCAN single point, 5 runs (8 atoms): from 7 s (216 k-points, light settings) to 13 s (648 k-points) on 4 vCPUs (AMD EPYC), summing to 50 s.", "r²SCAN relaxation (8 atoms, 294 k-points, 5 steps): 17 s on 4 vCPUs (AMD EPYC).", "r²SCAN single point with band energies (8 atoms, 384 k-points, bands at 160 k-points): 20 s on 4 vCPUs (AMD EPYC).", "r²SCAN single point with density of states (8 atoms, 128 k-points, 1,024-point k-mesh for the density of states): 17 s on 4 vCPUs (AMD EPYC).", "r²SCAN+SOC single point with density of states (8 atoms, 128 k-points, 1,024-point k-mesh for the density of states): 21 s on 16 vCPUs (AMD EPYC).", "Together these used 13 vCPU-minutes."]}}